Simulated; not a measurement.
{"formula": "YZnAl2", "space_group": "Cmcm", "property": "relaxed structure and formation energy", "method": {"name": "r²SCAN", "program": "dft", "known_error": "On alloys and other crystals with few anions or none in our tests, it missed measured formation enthalpies by 0.05 eV per atom and volumes by 1.5% on average. Its competing phases and elements may have used any of our builds. Put on one zero, their energies agreed within 0.13 meV per atom in nine of ten, but about one magnetic run in fifty ended in another state."}, "notes": ["A learned potential took the relaxation's first steps, and DFT finished it. No distortion of lower symmetry was looked for, except any that an order of spins or orbitals brings, so the crystal may be unstable against one.", "The hull is built from a list of measured and predicted phases of these elements, in the same method. Most of those were relaxed by a learned potential and then loosely by DFT, which in a few left the potential's cell as it was.", "In our tests the cohesive energies of 22 transition metals missed by 0.4 eV per atom on average, and a compound carries its elements' errors in proportion.", "The states at the Fermi level are averaged over about 0.1 eV.", "A label such as Y1 counts that element's sites, in the structure's order.", "The formation energy is relative to hcp Y (ferromagnetic in r²SCAN, unlike the real metal; the moments lower that metal by about 40 meV per Y atom), hcp Zn and fcc Al.", "Our list of phases has no other structure of this formula, so none was compared."], "values": {"formation_energy_eV_per_atom": -0.467, "energy_above_hull_meV_per_atom": 43, "cohesive_energy_eV_per_atom": 3.66, "band_gap_eV": 0.0, "states_at_fermi_level_per_eV_per_atom": 0.33, "unenhanced_sommerfeld_coefficient_mJ_per_K2_per_mol_of_atoms": 0.77, "density_g_per_cm3": 4.48, "volume_Å3_per_atom": 19.32, "magnetic_order": "none", "dimensions_of_bonding": 3, "is_polar": false, "nearest_neighbours_Å": {"Zn–Al": 2.51, "Y–Zn": 3.04}, "neighbours": {"Y1": "4 Zn at 3.17 Å and 10 Al (4 at 3.21, 2 at 3.25 and 4 at 3.55 Å)", "Y2": "4 Zn at 3.04 Å and 9 Al at 3.12 to 3.22 Å", "Zn": "5 Al at 2.51 to 2.69 Å and 4 Y (2 at 3.04 and 2 at 3.17 Å)", "Al1": "2 Zn at 2.55 Å, 5 Al (1 at 2.55 and 4 at 2.88 Å) and 5 Y (1 at 3.22 and 4 at 3.55 Å) [distorted cuboctahedron]", "Al2": "2 Zn at 2.51 Å, 1 Al at 2.55 Å and 6 Y (2 at 3.13 and 4 at 3.21 Å)", "Al3": "3 Zn (2 at 2.54 and 1 at 2.69 Å), 3 Al (1 at 2.70 and 2 at 2.88 Å) and 4 Y (2 at 3.12, 1 at 3.14 and 1 at 3.25 Å)"}, "shortest_distances_of_other_pairs_Å": {"Y–Y": 3.83}, "lowest_mixture_of_other_formulas": [{"formula": "YZn2Al2", "space_group": "I4/mmm", "share_of_atoms": 0.625, "formation_energy_eV_per_atom": -0.467, "structure_is_by_analogy": true}, {"formula": "YAl2", "space_group": "Fd-3m", "share_of_atoms": 0.375, "formation_energy_eV_per_atom": -0.581, "structure_is_from": "the Materials Project"}], "energy_above_that_mixture_meV_per_atom": 43}, "structure": {"cell": {"a": 4.268, "b": 16.124, "c": 8.984}, "sites": [["Y", "4a", 0, 0, 0], ["Y", "4c", 0, 0.1928, 0.25], ["Zn", "8f", 0, 0.3556, 0.5259], ["Al", "4c", 0, 0.3926, 0.25], ["Al", "4c", 0, 0.5511, 0.25], ["Al", "8f", 0, 0.1937, 0.6]], "relaxed_in": "r²SCAN", "before_relaxation": {"source": "a calculated one from the Alexandria database", "space_group": "Cmcm", "cell": {"a": 4.288, "b": 16.182, "c": 9.057}, "sites": [["Y", "4a", 0, 0, 0], ["Y", "4c", 0, 0.192, 0.25], ["Zn", "8f", 0, 0.3559, 0.5267], ["Al", "4c", 0, 0.3917, 0.25], ["Al", "4c", 0, 0.55, 0.25], ["Al", "8f", 0, 0.1938, 0.6005]]}}, "notes_on_the_results": {"notes": ["No lower state came from starting with parallel or opposed spins."]}, "run_times": {"relaxation_and_ground_state": ["The learned potential PET-MAD, first guess at the structure, which DFT may not use (16 atoms): 14 s on 4 vCPUs (AMD EPYC).", "r²SCAN single point, 3 runs (16 atoms): from 11 s (120 k-points, light settings) to 15 s (48 k-points, spin-polarised) on 4 vCPUs (AMD EPYC), summing to 39 s.", "r²SCAN single point, 9 runs: from 9 s (16 atoms, 120 k-points, spin-polarised, light settings) to 21 s (32 atoms, 72 k-points, spin-polarised, light settings) on 16 vCPUs, summing to 2.1 min.", "r²SCAN relaxation (16 atoms, 144 k-points, 5 steps): 11 s on 16 vCPUs (AMD EPYC).", "r²SCAN single point with band energies (16 atoms, 160 k-points, bands at 133 k-points): 13 s on 16 vCPUs (AMD EPYC).", "Together these used 44 vCPU-minutes."]}}